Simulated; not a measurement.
{"formula": "TiO", "space_group": "P-62m", "property": "core-level binding energy in X-ray photoemission", "of": {"line": "Ti 2p3/2"}, "method": {"name": "r²SCAN+U (U = 1.4 eV on Ti) without the valence electrons' spin–orbit coupling, with a core electron lifted to the Fermi level on one atom in a supercell of 72 atoms, and the valence electrons relaxed (ΔSCF)", "program": "dft", "known_error": "We have set no line with a U against a measurement. Without one, r²SCAN's own energies in crystals with a gap were usually too high, by up to 1.3 eV for a 1s line and 3.8 for others."}, "notes": ["Whether the hole leaves its atom in the same spin state wasn't checked.", "The sites of Ti are numbered as the structure lists them, and a value without a site is the mean over its atoms.", "The energies are the calculation's own, with no measured line to set their scale. In the supercell, the DFT code's search for a lower state of the electrons was off. Satellites, vibrations and surfaces are left out.", "The remaining notes are on the crystal's structure and ground state.", "r²SCAN+U can choose the wrong magnetic order, or give one to a crystal that really has none.", "A U can give moments to a compound with one d electron that really has none, as it does the metal SrVO₃, and VO₂, whose ions really pair."], "caution": "Some of these results are doubtful; see the notes after them.", "structure": {"cell": {"a": 5.009, "c": 2.893}, "sites": [["Ti", "1a", 0, 0, 0], ["Ti", "2d", "1/3", "2/3", 0.5], ["O", "3f", 0.3917, 0, 0]], "relaxed_in": "r²SCAN+U (U = 1.4 eV on Ti)", "starting_structure": "a calculated one from the Materials Project"}, "values": {"binding_energy_from_the_fermi_level_eV": 456.75, "binding_energy_from_the_fermi_level_by_site_eV": {"Ti1": 456.83, "Ti2": 456.7}, "counted_from": "the Fermi level"}, "ground_state": {"method": "r²SCAN+U", "program": "dft", "energy_above_hull_meV_per_atom": 13, "magnetic_order": "antiferromagnetic"}, "notes_on_the_results": {"notes": ["The spins were started in the crystal's antiferromagnetic order. The calculated moment on Ti, if it is real, would split the line into a multiplet. The hole's spin is lined up with it in the cheaper way, and only that one energy is given.", "A magnetic oxide or halide that has no gap here may be a false metal, whose orbitals can rearrange throughout the supercell once the hole lowers the symmetry, and so make the hole too cheap. A cell of 12 atoms gives the same cost within 0.2 eV, which shows no sign of such a rearrangement. It doesn't tell whether the real crystal has a gap.", "The remaining notes are on the crystal's structure and ground state.", "The lowest calculated mixture of competing phases rests on the fitted energy of Ti, with which that metal's compounds are usually off by 0.1 eV for each of its atoms, and seldom by over 0.3. Alloys and other metal-rich compounds of Ti are left out in r²SCAN+U, and one of them might lower the mixture.", "The crystal comes out as a metal with its U, which suits insulators: a U favours moments, and an order of charges or orbitals that would open a gap can be missed."]}, "run_times": {"this_property": ["r²SCAN+U single point, 2 runs (12 atoms, spin-polarised): 16 s (6×6×6 k-mesh) and 27 s (288 k-points) on 4 vCPUs (AMD EPYC).", "r²SCAN+U ΔSCF core-level binding energy from a ground state and a core-hole run, 4 runs (spin-polarised): from 22 s (12 atoms, 6×6×6 k-mesh) to 5.1 min (72 atoms, 48 k-points) on 16 vCPUs, summing to 10 min.", "r²SCAN single point, 2 runs (12 atoms, 288 k-points, spin-polarised): 43 to 51 s each on 4 vCPUs (AMD EPYC).", "r²SCAN ΔSCF core-level binding energy from a ground state and a core-hole run, with its final state rejected (72 atoms, 48 k-points, spin-polarised): 4.7 min on 16 vCPUs (AMD EPYC).", "Together these used 4.1 vCPU-hours."]}}